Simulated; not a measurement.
{"formula": "Rb2Sc2ZrS6", "space_group": "C2/m", "property": "effective masses", "method": {"name": "r²SCAN+rVV10 without spin–orbit coupling or phonons, as the bare bands' conductivity masses, averaged over each edge's carriers at 300 K", "program": "The DFT code and BoltzTraP2 26.3.1", "known_error": "In our tests against HSE06 with spin–orbit coupling, r²SCAN's mean masses were 8% off for the electrons of 12 semiconductors and 13% off for the holes of nine, which were mostly too light."}, "notes": ["A carrier's mass is the harmonic mean over directions.", "The distance to the next band is the least at one k-point, among the states within 0.1 eV of the edge.", "Coordinates of k are in the reciprocal axes of the conventional cell.", "The remaining notes are on the crystal's structure and ground state.", "The gap in r²SCAN+rVV10 is typically 20 to 30% too narrow, by our tests."], "structure": {"cell": {"a": 6.486, "b": 11.241, "c": 8.054, "beta": 105.72}, "sites": [["Rb", "4g", 0, 0.1673, 0], ["Sc", "4h", 0, 0.3332, 0.5], ["Zr", "2c", 0, 0, 0.5], ["S", "4i", 0.2706, 0, 0.3171], ["S", "8j", 0.2277, 0.1651, 0.6831]], "relaxed_in": "r²SCAN+rVV10", "starting_structure": "a calculated one from the Alexandria database"}, "values": {"electron_mass_mₑ": 0.81, "electron_masses_by_direction_mₑ": {"along b": 0.6, "at 2° from a": 0.67, "at 2° from the normal to the ab plane": 1.8}, "electron_density_of_states_mass_mₑ": 1.9, "effective_density_of_conduction_states_at_300_K_per_cm3": 6.6e+19, "conduction_bottom_at": "zone-boundary point k = (0, 1, 0)", "distance_to_the_next_conduction_band_eV": 0.25, "hole_mass_mₑ": 0.7, "hole_masses_by_direction_mₑ": {"along a": 0.45, "along b": 0.49, "normal to the ab plane": 27}, "hole_density_of_states_mass_mₑ": 1.9, "effective_density_of_valence_states_at_300_K_per_cm3": 6.5e+19, "valence_top_at": "Γ", "distance_to_the_next_valence_band_eV": 0.0}, "ground_state": {"method": "r²SCAN+rVV10", "program": "dft", "energy_above_hull_meV_per_atom": 0, "magnetic_order": "none"}, "run_times": {"this_property": ["r²SCAN+rVV10 single point with band energies, 6 runs (11 atoms, 40 k-points): from 5 s (bands at 182 k-points) to 14 s (bands at 296 k-points) on 16 vCPUs, summing to 56 s.", "BoltzTraP2, band interpolation and Boltzmann transport (11 atoms, 5 bands, 756 irreducible k-points): 22 s on 4 vCPUs (Intel Xeon).", "Together these used 16 vCPU-minutes."]}}